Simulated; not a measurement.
{"formula": "AuOF", "space_group": "R-3", "property": "band gap", "method": {"name": "HSE06, without phonons or spin–orbit coupling, but for the values that name the coupling", "program": "dft", "known_error": "In our one test on a compound with trivalent Cu, Ag or Au, the mixed-valent AgO, HSE06's gap was a few tenths of an eV narrower than the measured one, though it often overstates other metals' gaps between d levels."}, "notes": ["If this gap lies between the filled and the empty d levels of Au, excitations within that shell can absorb light far below it.", "HSE06's band edges were sought on its k-mesh, at points where the ground state's bands lie at or near their edges, and where its own levels pointed to a narrower gap. So a place that symmetry doesn't fix is usually taken from those bands, and is only rough.", "The change that spin–orbit coupling makes to the gap is from HSE06 made self-consistent with it.", "Coordinates of k are in the reciprocal axes of the conventional cell."], "values": {"band_gap_eV": 3.23, "gap_type": "indirect", "valence_top_at": "near k = (0.04, 0, 0.29)", "conduction_bottom_at": "near k = (0.06, 0.94, 0.04)", "least_direct_gap_eV": 3.34, "least_direct_gap_at": "near k = (0.06, 0.94, 0.04)", "band_gap_with_spin_orbit_eV": 3.24, "least_direct_gap_with_spin_orbit_eV": 3.32}, "structure": {"cell": {"a": 13.35, "c": 6.239}, "sites": [["Au", "18f", 0.0537, 0.4658, 0.1795], ["O", "18f", 0.0054, 0.5837, 0.1201], ["F", "18f", 0.0725, 0.2136, 0.7899]], "relaxed_in": "r²SCAN", "starting_structure": "a guess, made by putting other elements into another crystal's structure, and relaxing or resizing it with learned potentials"}, "ground_state": {"method": "r²SCAN", "program": "dft", "energy_above_hull_meV_per_atom": 0, "band_gap_eV": 1.9, "band_gap_with_spin_orbit_eV": 1.87, "magnetic_order": "none"}, "notes_on_the_results": {"notes": ["In hindsight, the test on AgO probably shows no error of HSE06's."]}, "run_times": {"this_property": ["HSE06 single point with band energies, 2 runs (18 atoms, bands at 2 k-points): 26 s (3×3×3 k-mesh) and 39 s (32 k-points) on 16 vCPUs (AMD EPYC).", "HSE06+SOC single point with band energies (18 atoms, 3×3×3 k-mesh, bands at 2 k-points): 2.2 min on 32 vCPUs (AMD EPYC).", "Together these used 89 vCPU-minutes."]}}